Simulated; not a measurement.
{"formula": "CaLa2Pd", "space_group": "Pnma", "property": "Bader charges", "method": {"name": "r²SCAN, with Bader's analysis of the density", "program": "our DFT code", "known_error": "In our tests on over 100 crystals, our DFT code's and VASP's mean charges of an element differed by 0.01 e in the median, and by about 0.3 e at most, in perchlorates, where our DFT code's match a calculation with all the electrons."}, "notes": ["A Bader charge is not an oxidation state: in a salt it's usually smaller, and in an alloy it also counts how the atoms share the space.", "Our own script averages the atoms' charges, and gives any maximum of the density on a bond between two like atoms of a non-metal or metalloid to those atoms.", "Electrons between the atoms, as in an electride, count as an atom's unless the density has a maximum there."], "caution": "The crystal's structure or ground state is in some doubt; see the notes after the results.", "values": {"mean_charges_e": {"Ca": 1.2, "La": 0.43, "Pd": -2.07}, "mean_basin_volumes_Å3": {"Ca": 18.2, "La": 37.3, "Pd": 37.5}}, "structure": {"cell": {"a": 7.487, "b": 10.518, "c": 6.62}, "sites": [["Ca", "4c", 0.0373, 0.25, 0.1524], ["La", "8d", 0.1663, 0.0645, 0.6741], ["Pd", "4c", 0.3812, 0.25, 0.9113]], "relaxed_in": "r²SCAN", "starting_structure": "a calculated one from the Alexandria database"}, "ground_state": {"method": "r²SCAN", "program": "our DFT code", "energy_above_hull_meV_per_atom": 27, "magnetic_order": "ferromagnetic", "kind_of_order_is_decided_in_this_method": false}, "notes_on_the_results": {"notes": ["The remaining notes are on the crystal's structure and ground state.", "The magnetic order is undecided, since a rougher run with opposed spins, which are slight within the atomic spheres, ended near or below parallel spins and wasn't followed up. DFT often gives a metal weak moments that the real one lacks, so this one's may not be real."]}, "run_times": {"this_property": ["Our DFT code, r²SCAN single point with Bader charges (16 atoms, 180 k-points, spin-polarised): 92 s on 16 vCPUs (AMD EPYC)."]}}